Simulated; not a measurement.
{"formula": "BaSrBe2Cl8", "space_group": "R-3", "property": "orbital make-up of the electronic states", "method": {"name": "r²SCAN+rVV10, with Löwdin's projections of the states", "program": "our DFT code", "known_error": "In our tests on 61 crystals, our DFT code and VASP agreed within 0.05 eV on a centre and 1 point on a share nine times in ten, but another choice of orbitals often changes a share by 10 to 60% of itself, and typically moves a centre by 0.1 eV, or by 0.3 for an early metal's d and 0.7 for a metal's p."}, "notes": ["Our DFT code projects the states on free atoms' orbitals, made orthogonal by Löwdin's method, and our own script averages over energy, so counts and shares are approximate.", "A shell's centre is the mean energy of the middle 80% of its filled states, over all its element's atoms, and its marks are the means around their 10% and 90% points. Its count includes its share of the bonds, so a formally empty shell has one too.", "Energies are from the valence-band top, and states are counted down to −17 eV. A shell may have gaps between its marks, so its centre is a mean and needn't be a level. Weight in a distant band can pull a mark far out, and the centre too.", "The shares of the highest filled and the lowest empty state are means over any states that are degenerate with them. Those within 0.3 eV can differ, since a flatter band nearby can outweigh that state.", "The rest of the states lies in shells that aren't named, such as most elements' outer s, or in no orbital, as between the atoms. Most metals' empty p shells aren't projected on, so their neighbours' counts and shares take in part of that weight.", "The empty d shells of Ba and Sr are projected on for the shares, and not for the counts.", "The d shells of Ba and Sr are wide enough to take in part of the neighbours' states, so their weight in the filled states can be too high.", "These states are calculated without spin–orbit coupling, which would split Ba 5p.", "The remaining notes are on the crystal's structure and ground state.", "The gap of a halide in r²SCAN+rVV10 is typically 25 to 35% too narrow, by our tests."], "values": {"filled_shells": {"Ba 5p": {"electrons_per_atom": 6.0, "centre_eV": -11.02, "lower_mark_eV": -11.1, "upper_mark_eV": -11.0}, "Cl 3p": {"electrons_per_atom": 5.6, "centre_eV": -1.44, "lower_mark_eV": -3.2, "upper_mark_eV": -0.2}}, "shares_within_0.3_eV_of_the_valence_band_top_percent": {"Cl 3p": 98, "Ba 5d": 1, "the rest": 1}, "shares_within_0.3_eV_of_the_conduction_band_bottom_percent": {"Ba 5d": 77, "Sr 4d": 3, "Cl 3p": 3, "the rest": 18}, "shares_of_the_highest_filled_state_percent": {"Cl 3p": 99, "the rest": 1}, "shares_of_the_lowest_empty_state_percent": {"Ba 5d": 74, "Cl 3p": 1, "Sr 4d": 1, "the rest": 24}}, "structure": {"cell": {"a": 6.164, "c": 26.467}, "sites": [["Ba", "3a", 0, 0, 0], ["Sr", "3b", 0, 0, 0.5], ["Be", "6c", 0, 0, 0.257], ["Cl", "6c", 0, 0, 0.3325], ["Cl", "18f", 0.0041, 0.3807, 0.4347]], "relaxed_in": "r²SCAN+rVV10", "starting_structure": "a calculated one from the Alexandria database"}, "ground_state": {"method": "r²SCAN+rVV10", "program": "our DFT code", "energy_above_hull_meV_per_atom": 23, "magnetic_order": "none"}, "notes_on_the_results": {"notes": ["The highest energy at which Ba 5p holds most of the states is −10.97 eV, and the next band begins 7.10 eV above that."]}, "run_times": {"this_property": ["Our DFT code, r²SCAN+rVV10 single point with density of states, 2 runs (12 atoms, 5×5×5 k-mesh, 11×11×11 k-mesh for the density of states): 38 to 44 s each on 16 vCPUs (Intel Xeon).", "Of these, the runs added for the analysis of the shells (methods run: r²SCAN+rVV10) used 12 vCPU-minutes.", "Of these, the runs added for the analysis of the band edges (methods run: r²SCAN+rVV10) used 10 vCPU-minutes.", "A calculation may also rest on runs that weren't added for it."]}}